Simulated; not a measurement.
{"formula": "ScInO3", "space_group": "R-3", "property": "Seebeck coefficient against doping and temperature", "of": {"carriers": "electrons"}, "method": {"name": "Boltzmann equation at a constant relaxation time, on HSE06's bands with spin–orbit coupling, as our own script fitted them to its levels and r²SCAN's", "program": "The DFT code and BoltzTraP2 26.3.1", "known_error": "In our only tests with gaps over 1 eV in r²SCAN, on three oxides and TiCoSb, whose gaps reach 2.2 eV, it fell short of all 14 measured coefficients, typically by a third."}, "notes": ["BoltzTraP2 interpolated the bands from 288 k-points that symmetry leaves distinct, and misses further points near the edges by about 3 meV.", "Each mass is that of one parabolic band with as many electrons and the same conductivity or Seebeck coefficient.", "The values without an axis are for grains of all orientations side by side.", "While one sign of carrier conducts, the coefficient depends on how the relaxation time changes with energy, and not on its length. The second set of values has scattering in proportion to the density of states, which in doped crystals missed measurements by more, nearly always falling short, and sometimes had the wrong sign.", "The highest power factor is sought among the dopings of 10¹⁷ to 10²¹ per cm³ that give the coefficient the carriers' own sign, and leave the Fermi level within 0.5 eV of the gap.", "Doping only moves the Fermi level in the static crystal's bands, which is crude at 10²¹ per cm³. Phonon drag and polarons are left out, and whether the crystal can be so doped or so heated isn't calculated.", "The remaining notes are on the crystal's structure and ground state.", "The gap in r²SCAN is typically 20 to 30% too narrow, by our tests."], "caution": "Some of these results are doubtful; see the notes after them.", "values": {"net_doping_per_cm3": [1e+18, 1e+19, 1e+20, 1e+21], "seebeck_coefficient_microvolt_per_K": {"300 K": [-389, -200, -62, null], "600 K": [-480, -285, -115, null], "900 K": [-534, -338, -156, null]}, "seebeck_coefficient_with_scattering_by_density_of_states_microvolt_per_K": {"300 K": [-338, -156, -36, null], "600 K": [-428, -234, -74, null], "900 K": [-479, -283, -106, null]}, "seebeck_coefficient_by_axis_microvolt_per_K": {"a": {"300 K": [-388, -199, -62, null], "600 K": [-479, -284, -114, null], "900 K": [-532, -336, -154, null]}, "c": {"300 K": [-390, -200, -63, null], "600 K": [-481, -286, -117, null], "900 K": [-537, -340, -160, null]}}, "conductivity_over_relaxation_time_1e18_per_ohm_m_s": {"300 K": [0.062, 0.61, 5.7, null], "600 K": [0.059, 0.58, 5.5, null], "900 K": [0.056, 0.55, 5.2, null]}, "conductivity_over_relaxation_time_by_axis_1e18_per_ohm_m_s": {"a": {"300 K": [0.058, 0.57, 5.2, null], "600 K": [0.055, 0.54, 5.0, null], "900 K": [0.051, 0.51, 4.8, null]}, "c": {"300 K": [0.07, 0.7, 6.5, null], "600 K": [0.068, 0.67, 6.4, null], "900 K": [0.064, 0.64, 6.1, null]}}, "fermi_level_above_the_conduction_band_bottom_eV": {"300 K": [-0.05, 0.02, 0.17, null], "600 K": [-0.16, -0.03, 0.15, null], "900 K": [-0.29, -0.1, 0.12, null]}, "conductivity_mass_in_electron_masses": {"300 K": [0.46, 0.46, 0.5, null], "600 K": [0.48, 0.48, 0.51, null], "900 K": [0.51, 0.51, 0.54, null]}, "seebeck_mass_in_electron_masses": {"300 K": [0.44, 0.44, 0.46, null], "600 K": [0.45, 0.45, 0.46, null], "900 K": [0.46, 0.46, 0.47, null]}, "highest_power_factor_over_relaxation_time_1e10_W_per_m_K2_s": {"300 K": 2.7, "600 K": 7.4, "900 K": 13}, "doping_at_that_power_factor_per_cm3": {"300 K": 3e+19, "600 K": 7e+19, "900 K": 1e+20}, "seebeck_coefficient_at_that_power_factor_microvolt_per_K": {"300 K": -131, "600 K": -136, "900 K": -141}, "gap_of_these_bands_eV": 4.88}, "structure": {"cell": {"a": 5.418, "c": 14.408}, "sites": [["Sc", "6c", 0, 0, 0.1455], ["In", "6c", 0, 0, 0.3579], ["O", "18f", 0.0082, 0.3029, 0.7519]], "relaxed_in": "r²SCAN", "starting_structure": "a calculated one from the Open Quantum Materials Database"}, "ground_state": {"method": "r²SCAN", "program": "dft", "energy_above_hull_meV_per_atom": 37, "magnetic_order": "none"}, "notes_on_the_results": {"notes": ["The bands are r²SCAN's, corrected by a fit to HSE06's own levels at 54 k-points. Near the edges the fit misses a point that is left out of it by about 3 meV, on average.", "The bands have a gap of 4.88 eV, against a gap of 3.91 eV in r²SCAN with spin–orbit coupling.", "Within 0.3 eV of their bottom, the conduction bands have minima at Γ (one valley).", "A null Seebeck coefficient at one doping is where the Fermi level would lie over 0.5 eV beyond the gap, which wasn't calculated."]}, "run_times": {"this_property": ["r²SCAN+SOC single point with band energies, 6 runs (10 atoms, 98 k-points): from 6 s (bands at 6 k-points) to 15 s (bands at 121 k-points) on 16 vCPUs (AMD EPYC), summing to 61 s.", "Gaussian-process model of a hybrid's correction to the bands, 3 runs: 2 to 4 s each on 4 vCPUs (AMD EPYC), summing to 8 s.", "HSE06+SOC single point with band energies, 2 runs (10 atoms, 3×3×3 k-mesh, light settings): 50 s (bands at 20 k-points) and 79 s (bands at 28 k-points) on 16 vCPUs (AMD EPYC).", "BoltzTraP2, band interpolation and Boltzmann transport (10 atoms, 9 bands, 288 irreducible k-points): 8 s on 4 vCPUs (AMD EPYC).", "BoltzTraP2, band interpolation and search for valleys (10 atoms, 9 bands, 288 irreducible k-points): 4 s on 4 vCPUs (AMD EPYC).", "Together these used 52 vCPU-minutes."]}}